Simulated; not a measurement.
{"formula": "CeSn2S4", "space_group": "Cmcm", "property": "magnetic ground state among collinear orders", "method": {"name": "r²SCAN", "program": "dft", "known_error": "On compounds of Ce, Yb and the actinides in our tests, it told rightly whether a magnet has a net moment or is an antiferromagnet in 29 of 41, and gave moments to 30 of 43 that have no magnetic order. Its competing phases and elements may have used any of our builds. Put on one zero, their energies agreed within 0.13 meV per atom in nine of ten, but about one magnetic run in fifty ended in another state."}, "notes": ["The moments are spins alone, and a site's is that within a sphere whose radius is about 0.4 of its atom's shortest bond.", "The values with spin–orbit coupling rest on a further run, with no atom moved and the spins started along c. All the others leave it out. A small change in Ce's spin doesn't show that the coupling matters little.", "r²SCAN leaves the 4f electron of trivalent Ce at the Fermi level, which can make an insulator a metal. A partly filled 4f shell has several states in r²SCAN, and a calculation can end in one that is up to 0.1 eV per atom above the lowest.", "r²SCAN can give a metal moments that are too large, or that the real one lacks, and can choose the wrong order.", "The moment on Ce is the spin alone, without the orbital moment, which opposes the spin and is usually larger."], "caution": "Some of these results are doubtful; see the notes after them.", "values": {"magnetic_order": "antiferromagnetic", "kind_of_order_is_decided_in_this_method": false, "net_moment_μB_per_formula_unit": 0.0, "site_moments_μB": {"Ce": [0.87, -0.87]}, "with_spin_orbit": {"sizes_of_spin_moments_μB": {"Ce": 0.84}}, "without_it_on_the_same_k_points": {"sizes_of_spin_moments_μB": {"Ce": 0.86}}, "list_of_orders_from_another_structure_or_filling": [{"order": "spins opposed in all of the Ce–Ce pairs at 3.90 Å, half at 6.97 Å and half at 7.30 Å", "energy_meV_per_magnetic_atom": -18.9}, {"order": "spins opposed in none of the Ce–Ce pairs at 3.90 Å, all at 6.97 Å and half at 7.30 Å", "energy_meV_per_magnetic_atom": -15.9}, {"order": "spins opposed in none of the Ce–Ce pairs at 3.90 Å, none at 6.97 Å and half at 7.30 Å", "energy_meV_per_magnetic_atom": -15.9}, {"order": "spins opposed in all of the Ce–Ce pairs at 3.90 Å, half at 6.97 Å and all at 7.30 Å (0.6 μB on Ce)", "energy_meV_per_magnetic_atom": -14.2}, {"order": "parallel spins (0.6 μB on Ce)", "energy_meV_per_magnetic_atom": 0}, {"order": "the ground state's order (spins opposed in none of the Ce–Ce pairs at 3.90 Å, none at 6.97 Å and all at 7.30 Å)", "energy_meV_per_magnetic_atom": 8.8}]}, "structure": {"cell": {"a": 3.915, "b": 13.175, "c": 13.264}, "sites": [["Ce", "4c", 0, 0.1159, 0.25], ["Sn", "8f", 0, 0.3695, 0.0655], ["S", "4a", 0, 0, 0], ["S", "4c", 0, 0.4643, 0.25], ["S", "8f", 0, 0.2809, 0.6222]], "relaxed_in": "r²SCAN", "starting_structure": "a calculated one from the Alexandria database"}, "ground_state": {"method": "r²SCAN", "program": "dft", "energy_above_hull_meV_per_atom": 108}, "notes_on_the_results": {"notes": ["By their coarse meshes of k-points, the list's energies can be several meV off.", "The runs in the list of orders had another structure, spin state or filling of the orbitals than the ground state, so their energies don't measure the coupling of its spins.", "The magnetic order is undecided, since the lowest states are too close to rank with confidence. One of them has a net moment of 1.0 μB per formula unit, and the values are for another. Spins are parallel out to 6.87 Å, and opposed in all of the Ce–Ce pairs at 7.30 Å and in all at 7.77 Å. The spins form alternating (001) layers, 6.6 Å apart. The pairs that S bridges at over 140° are Ce–S–Ce at 7.30 Å (180°), all opposed.", "This is the lowest state found from ten collinear starts. The list's distances and energies, per Ce, are from rougher runs with fewer k-points, on the structure to which parallel spins first relaxed. With the two compared states relaxed and with the full k-points, this state lies 0.1 meV per Ce below parallel spins. The order that is lowest in the list ends 4.7 meV per Ce above this one. The list leaves out further states, from −11.3 up.", "Parallel spins gain 40 meV per Ce by a distortion that changes the crystal's symmetry, to which an opposed order led, and the comparison allows for that. Much of that gain may come from another filling of the f orbitals, and not from the atoms' moves."]}}